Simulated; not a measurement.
{"formula": "NaCoZr2F11", "space_group": "C2/m", "property": "orbital make-up of the electronic states", "method": {"name": "r²SCAN+U (U = 2.3 eV on Co), with Löwdin's projections of the states", "program": "our DFT code", "known_error": "In our tests on eleven compounds of Cr to Ni, VASP's U, which acts on other orbitals than our DFT code's, gave the d states 1 to 9 points more of the valence edge, in one made the lowest empty state another band's, and moved the d states' centre up by up to 0.4 eV and the anion's p down by up to 0.6 in the five where those were compared, while another choice of orbitals often changes a share by 10 to 60% of itself."}, "notes": ["Our DFT code projects the states on free atoms' orbitals, made orthogonal by Löwdin's method, and our own script averages over energy, so counts and shares are approximate.", "A shell's centre is the mean energy of the middle 80% of its filled states, over all its element's atoms, and its marks are the means around their 10% and 90% points. Its count includes its share of the bonds, so a formally empty shell has one too.", "What a shell has below the lowest energy that is counted, as in the 2s bands of N, O and F, is left out, so its count can be short.", "Energies are from the valence-band top, and states are counted down to −12 eV. A shell may have gaps between its marks, so its centre is a mean and needn't be a level. Weight in a distant band can pull a mark far out, and the centre too.", "The U lowers the filled states of the shell that it acts on and raises the empty ones, so these figures depend on its size.", "The shares of the highest filled and the lowest empty state are means over any states that are degenerate with them. Those within 0.3 eV can differ, since a flatter band nearby can outweigh that state.", "The rest of the states lies in shells that aren't named, such as most elements' outer s, or in no orbital, as between the atoms. Most metals' empty p shells aren't projected on, so their neighbours' counts and shares take in part of that weight.", "The remaining notes are on the crystal's structure and ground state.", "In our tests on five chlorides and bromides, the gap in r²SCAN with a U was up to 1.5 eV too narrow. We have tested no fluoride, whose gap may be several eV too narrow.", "r²SCAN+U can choose the wrong magnetic order, or give one to a crystal that really has none."], "caution": "The crystal's structure or ground state is in some doubt; see the notes after the results.", "structure": {"cell": {"a": 9.134, "b": 6.704, "c": 7.792, "beta": 116.32}, "sites": [["Na", "2a", 0, 0, 0], ["Co", "2c", 0, 0, 0.5], ["Zr", "4i", 0.4943, 0, 0.7646], ["F", "2d", 0, 0.5, 0.5], ["F", "4g", 0, 0.328, 0], ["F", "4i", 0.2467, 0, 0.6502], ["F", "4i", 0.2672, 0, 0.1078], ["F", "8j", 0.0167, 0.2039, 0.3109]], "relaxed_in": "r²SCAN+U (U = 2.3 eV on Co)", "starting_structure": "a measured one from the Crystallography Open Database"}, "values": {"filled_shells": {"Co 3d": {"electrons_per_atom": 7.1, "centre_eV": -1.97, "lower_mark_eV": -5.2, "upper_mark_eV": 0.0}, "Zr 4d": {"electrons_per_atom": 1.5, "centre_eV": -4.94, "lower_mark_eV": -6.1, "upper_mark_eV": -3.4}, "F 2p": {"electrons_per_atom": 5.6, "centre_eV": -3.79, "lower_mark_eV": -5.6, "upper_mark_eV": -2.7}}, "shares_within_0.3_eV_of_the_valence_band_top_percent": {"Co 3d": 88, "F 2p": 11, "Zr 4d": 1}, "shares_within_0.3_eV_of_the_conduction_band_bottom_percent": {"Co 3d": 93, "Zr 4d": 4, "F 2p": 2, "the rest": 1}, "shares_of_the_highest_filled_state_percent": {"Co 3d": 87, "F 2p": 12}, "shares_of_the_lowest_empty_state_percent": {"Co 3d": 90, "Zr 4d": 8, "F 2p": 2, "the rest": 1}}, "ground_state": {"method": "r²SCAN+U", "program": "our DFT code", "energy_above_hull_meV_per_atom": 6, "magnetic_order": "antiferromagnetic", "kind_of_order_is_decided_in_this_method": false}, "notes_on_the_results": {"notes": ["The remaining notes are on the crystal's structure and ground state.", "The magnetic order is undecided, since the lowest states are too close to rank with confidence.", "The gap depends on the order: in r²SCAN+U and on the same k-points, another state, with a net moment of 3.0 μB per formula unit, has a gap that is 0.06 eV narrower.", "The electrons with a U may settle in several states, and this is the lowest that a search found in this cell."]}, "run_times": {"this_property": ["Our DFT code, r²SCAN+U single point with density of states (30 atoms, 60 k-points, 480-point k-mesh for the density of states, spin-polarised): 3.5 min on 16 vCPUs (AMD EPYC)."]}}